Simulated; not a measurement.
{"formula": "WO3", "space_group": "P2_1/c", "property": "infrared spectrum", "method": {"name": "r²SCAN, from the harmonic vibrations at Γ and the Born charges", "program": "dft", "known_error": "In our tests of r²SCAN on 200 measured infrared and Raman lines of 41 crystals, half of the frequencies were within 1.6% and nine in ten within 7%, soft ones worst, but no intensity was compared with a measurement."}, "notes": ["By symmetry, the optical modes are 24Ag + 24Bg, seen in Raman spectra alone; and 23Au + 22Bu, seen in infrared spectra alone.", "The lines are at their harmonic, transverse frequencies. Stability away from Γ wasn't calculated. Intensities are areas, averaged over directions and for a mole of the formula as it's written. A relative one has the largest as 100, and is null where symmetry forbids the line. Brackets give the direction of the field that is absorbed. Only the main shares of the kinetic energy are given. A line with no motion named may still stretch bonds.", "The values leave out spin–orbit coupling.", "The remaining notes are on the crystal's structure and ground state.", "The gap in r²SCAN is typically 20 to 30% too narrow, by our tests."], "caution": "Some of these results are doubtful; see the notes after them.", "structure": {"cell": {"a": 7.341, "b": 7.554, "c": 10.603, "beta": 133.12}, "sites": [["W", "4e", 0.0331, 0.0301, 0.2807], ["W", "4e", 0.4688, 0.5255, 0.7168], ["O", "4e", 0.0229, 0.2406, 0.7353], ["O", "4e", 0.2134, 0.0106, 0.9951], ["O", "4e", 0.2238, 0.0355, 0.5055], ["O", "4e", 0.2787, 0.5339, 0.2787], ["O", "4e", 0.2801, 0.5336, 0.7807], ["O", "4e", 0.5026, 0.7405, 0.2206]], "relaxed_in": "r²SCAN", "starting_structure": "a measured one from the Crystallography Open Database"}, "values": {"infrared_active_lines": 45, "strongest_line_cm-1": 598, "its_intensity_km_per_mol": 2026, "total_intensity_km_per_mol": 9288, "highest_polar_longitudinal_frequency_cm-1": 1047, "lines": [{"frequency_cm-1": 36, "symmetry": "Au (∥ b)", "relative_intensity": 0, "raman_active": false, "kinetic_energy": "W 96%"}, {"frequency_cm-1": 36, "symmetry": "Ag", "relative_intensity": null, "raman_active": true, "kinetic_energy": "W 89%"}, {"frequency_cm-1": 38, "symmetry": "Bg", "relative_intensity": null, "raman_active": true, "kinetic_energy": "W 98%"}, {"frequency_cm-1": 59, "symmetry": "Ag", "relative_intensity": null, "raman_active": true, "kinetic_energy": "W 50%, O 50%"}, {"frequency_cm-1": 66, "symmetry": "Au (∥ b)", "relative_intensity": 0, "raman_active": false, "kinetic_energy": "O 74%, W 26%"}, {"frequency_cm-1": 67, "symmetry": "Ag", "relative_intensity": null, "raman_active": true, "kinetic_energy": "O 57%, W 43%"}, {"frequency_cm-1": 75, "symmetry": "Ag", "relative_intensity": null, "raman_active": true, "kinetic_energy": "W 57%, O 43%"}, {"frequency_cm-1": 80, "symmetry": "Au (∥ b)", "relative_intensity": 0, "raman_active": false, "kinetic_energy": "W 75%, O 25%"}, {"frequency_cm-1": 83, "symmetry": "Bg", "relative_intensity": null, "raman_active": true, "kinetic_energy": "W 81%, O 19%"}, {"frequency_cm-1": 93, "symmetry": "Ag", "relative_intensity": null, "raman_active": true, "kinetic_energy": "O 55%, W 45%"}, {"frequency_cm-1": 94, "symmetry": "Bu (⊥ b)", "relative_intensity": 97, "raman_active": false, "kinetic_energy": "O 62%, W 38%"}, {"frequency_cm-1": 109, "symmetry": "Bg", "relative_intensity": null, "raman_active": true, "kinetic_energy": "O 96%"}, {"frequency_cm-1": 115, "symmetry": "Au (∥ b)", "relative_intensity": 0, "raman_active": false, "kinetic_energy": "W 77%, O 23%"}, {"frequency_cm-1": 134, "symmetry": "Ag", "relative_intensity": null, "raman_active": true, "kinetic_energy": "W 76%, O 24%"}, {"frequency_cm-1": 134, "symmetry": "Au (∥ b)", "relative_intensity": 0, "raman_active": false, "kinetic_energy": "O 91%"}, {"frequency_cm-1": 170, "symmetry": "Bg", "relative_intensity": null, "raman_active": true, "kinetic_energy": "W 68%, O 32%"}, {"frequency_cm-1": 171, "symmetry": "Ag", "relative_intensity": null, "raman_active": true, "kinetic_energy": "O 91%"}, {"frequency_cm-1": 176, "symmetry": "Bg", "relative_intensity": null, "raman_active": true, "kinetic_energy": "O 57%, W 43%"}, {"frequency_cm-1": 190, "symmetry": "Bu (⊥ b)", "relative_intensity": 1, "raman_active": false, "kinetic_energy": "W 70%, O 30%"}, {"frequency_cm-1": 191, "symmetry": "Ag", "relative_intensity": null, "raman_active": true, "kinetic_energy": "W 77%, O 23%"}, {"frequency_cm-1": 192, "symmetry": "Bu (⊥ b)", "relative_intensity": 11, "raman_active": false, "kinetic_energy": "W 62%, O 38%"}, {"frequency_cm-1": 195, "symmetry": "Bg", "relative_intensity": null, "raman_active": true, "kinetic_energy": "W 66%, O 34%"}, {"frequency_cm-1": 198, "symmetry": "Au (∥ b)", "relative_intensity": 0, "raman_active": false, "kinetic_energy": "O 72%, W 28%"}, {"frequency_cm-1": 212, "symmetry": "Bg", "relative_intensity": null, "raman_active": true, "kinetic_energy": "W 54%, O 46%"}, {"frequency_cm-1": 215, "symmetry": "Bu (⊥ b)", "relative_intensity": 2, "raman_active": false, "kinetic_energy": "O 51%, W 49%"}, {"frequency_cm-1": 222, "symmetry": "Ag", "relative_intensity": null, "raman_active": true, "kinetic_energy": "W 57%, O 43%"}, {"frequency_cm-1": 231, "symmetry": "Au (∥ b)", "relative_intensity": 6, "raman_active": false, "kinetic_energy": "W 53%, O 47%"}, {"frequency_cm-1": 232, "symmetry": "Bu (⊥ b)", "relative_intensity": 5, "raman_active": false, "kinetic_energy": "W 60%, O 40%"}, {"frequency_cm-1": 238, "symmetry": "Bg", "relative_intensity": null, "raman_active": true, "kinetic_energy": "O 66%, W 34%"}, {"frequency_cm-1": 250, "symmetry": "Au (∥ b)", "relative_intensity": 4, "raman_active": false, "kinetic_energy": "O 56%, W 44%"}, {"frequency_cm-1": 270, "symmetry": "Bg", "relative_intensity": null, "raman_active": true, "kinetic_energy": "O 83%, W 17%"}, {"frequency_cm-1": 270, "symmetry": "Au (∥ b)", "relative_intensity": 15, "raman_active": false, "kinetic_energy": "O 81%, W 19%"}, {"frequency_cm-1": 271, "symmetry": "Ag", "relative_intensity": null, "raman_active": true, "kinetic_energy": "O 90%"}, {"frequency_cm-1": 274, "symmetry": "Bu (⊥ b)", "relative_intensity": 2, "raman_active": false, "kinetic_energy": "O 86%"}, {"frequency_cm-1": 274, "symmetry": "Ag", "relative_intensity": null, "raman_active": true, "kinetic_energy": "O 90%"}, {"frequency_cm-1": 277, "symmetry": "Au (∥ b)", "relative_intensity": 0, "raman_active": false, "kinetic_energy": "O 84%, W 16%"}, {"frequency_cm-1": 281, "symmetry": "Bu (⊥ b)", "relative_intensity": 2, "raman_active": false, "kinetic_energy": "O 93%"}, {"frequency_cm-1": 284, "symmetry": "Bu (⊥ b)", "relative_intensity": 4, "raman_active": false, "kinetic_energy": "O 91%"}, {"frequency_cm-1": 296, "symmetry": "Bg", "relative_intensity": null, "raman_active": true, "kinetic_energy": "O 90%"}, {"frequency_cm-1": 308, "symmetry": "Bu (⊥ b)", "relative_intensity": 0, "raman_active": false, "kinetic_energy": "O 81%, W 19%"}, {"frequency_cm-1": 309, "symmetry": "Bg", "relative_intensity": null, "raman_active": true, "kinetic_energy": "O 99%"}, {"frequency_cm-1": 316, "symmetry": "Bu (⊥ b)", "relative_intensity": 1, "raman_active": false, "kinetic_energy": "O 96%"}, {"frequency_cm-1": 321, "symmetry": "Au (∥ b)", "relative_intensity": 3, "raman_active": false, "kinetic_energy": "O 92%"}, {"frequency_cm-1": 325, "symmetry": "Bg", "relative_intensity": null, "raman_active": true, "kinetic_energy": "O 89%"}, {"frequency_cm-1": 325, "symmetry": "Bu (⊥ b)", "relative_intensity": 2, "raman_active": false, "kinetic_energy": "O 97%"}, {"frequency_cm-1": 326, "symmetry": "Ag", "relative_intensity": null, "raman_active": true, "kinetic_energy": "O 95%"}, {"frequency_cm-1": 333, "symmetry": "Au (∥ b)", "relative_intensity": 0, "raman_active": false, "kinetic_energy": "O 97%"}, {"frequency_cm-1": 336, "symmetry": "Ag", "relative_intensity": null, "raman_active": true, "kinetic_energy": "O 94%"}, {"frequency_cm-1": 341, "symmetry": "Au (∥ b)", "relative_intensity": 0, "raman_active": false, "kinetic_energy": "O 99%"}, {"frequency_cm-1": 344, "symmetry": "Bg", "relative_intensity": null, "raman_active": true, "kinetic_energy": "O 98%"}, {"frequency_cm-1": 347, "symmetry": "Bu (⊥ b)", "relative_intensity": 6, "raman_active": false, "kinetic_energy": "O 92%"}, {"frequency_cm-1": 353, "symmetry": "Bg", "relative_intensity": null, "raman_active": true, "kinetic_energy": "O 84%, W 16%"}, {"frequency_cm-1": 354, "symmetry": "Ag", "relative_intensity": null, "raman_active": true, "kinetic_energy": "O 96%"}, {"frequency_cm-1": 358, "symmetry": "Bu (⊥ b)", "relative_intensity": 4, "raman_active": false, "kinetic_energy": "O 93%"}, {"frequency_cm-1": 360, "symmetry": "Au (∥ b)", "relative_intensity": 0, "raman_active": false, "kinetic_energy": "O 91%"}, {"frequency_cm-1": 369, "symmetry": "Au (∥ b)", "relative_intensity": 10, "raman_active": false, "kinetic_energy": "O 59%, W 41%"}, {"frequency_cm-1": 371, "symmetry": "Bg", "relative_intensity": null, "raman_active": true, "kinetic_energy": "O 90%"}, {"frequency_cm-1": 372, "symmetry": "Bu (⊥ b)", "relative_intensity": 0, "raman_active": false, "kinetic_energy": "O 84%, W 16%"}, {"frequency_cm-1": 378, "symmetry": "Bg", "relative_intensity": null, "raman_active": true, "kinetic_energy": "O 76%, W 24%"}, {"frequency_cm-1": 390, "symmetry": "Bu (⊥ b)", "relative_intensity": 0, "raman_active": false, "kinetic_energy": "O 80%, W 20%"}, {"frequency_cm-1": 401, "symmetry": "Ag", "relative_intensity": null, "raman_active": true, "kinetic_energy": "O 60%, W 40%"}, {"frequency_cm-1": 409, "symmetry": "Bu (⊥ b)", "relative_intensity": 2, "raman_active": false, "kinetic_energy": "O 67%, W 33%"}, {"frequency_cm-1": 423, "symmetry": "Ag", "relative_intensity": null, "raman_active": true, "kinetic_energy": "O 99%"}, {"frequency_cm-1": 431, "symmetry": "Au (∥ b)", "relative_intensity": 0, "raman_active": false, "kinetic_energy": "O 99%"}, {"frequency_cm-1": 436, "symmetry": "Bg", "relative_intensity": null, "raman_active": true, "kinetic_energy": "O 92%"}, {"frequency_cm-1": 442, "symmetry": "Ag", "relative_intensity": null, "raman_active": true, "kinetic_energy": "O 100%"}, {"frequency_cm-1": 442, "symmetry": "Bg", "relative_intensity": null, "raman_active": true, "kinetic_energy": "O 71%, W 29%"}, {"frequency_cm-1": 456, "symmetry": "Ag", "relative_intensity": null, "raman_active": true, "kinetic_energy": "O 100%"}, {"frequency_cm-1": 458, "symmetry": "Au (∥ b)", "relative_intensity": 0, "raman_active": false, "kinetic_energy": "O 100%"}, {"frequency_cm-1": 546, "symmetry": "Ag", "relative_intensity": null, "raman_active": true, "kinetic_energy": "O 100%", "motion": "stretches W–O"}, {"frequency_cm-1": 571, "symmetry": "Au (∥ b)", "relative_intensity": 0, "raman_active": false, "kinetic_energy": "O 100%", "motion": "stretches W–O"}, {"frequency_cm-1": 578, "symmetry": "Bg", "relative_intensity": null, "raman_active": true, "kinetic_energy": "O 100%", "motion": "stretches W–O"}, {"frequency_cm-1": 598, "symmetry": "Bu (⊥ b)", "relative_intensity": 100, "raman_active": false, "kinetic_energy": "O 100%", "motion": "stretches W–O"}, {"frequency_cm-1": 692, "symmetry": "Ag", "relative_intensity": null, "raman_active": true, "kinetic_energy": "O 96%", "motion": "stretches W–O"}, {"frequency_cm-1": 698, "symmetry": "Au (∥ b)", "relative_intensity": 65, "raman_active": false, "kinetic_energy": "O 97%", "motion": "stretches W–O"}, {"frequency_cm-1": 707, "symmetry": "Au (∥ b)", "relative_intensity": 22, "raman_active": false, "kinetic_energy": "O 96%", "motion": "stretches W–O"}, {"frequency_cm-1": 711, "symmetry": "Ag", "relative_intensity": null, "raman_active": true, "kinetic_energy": "O 97%", "motion": "stretches W–O"}, {"frequency_cm-1": 731, "symmetry": "Bg", "relative_intensity": null, "raman_active": true, "kinetic_energy": "O 93%", "motion": "stretches W–O"}, {"frequency_cm-1": 757, "symmetry": "Bu (⊥ b)", "relative_intensity": 13, "raman_active": false, "kinetic_energy": "O 94%", "motion": "stretches W–O"}, {"frequency_cm-1": 784, "symmetry": "Bg", "relative_intensity": null, "raman_active": true, "kinetic_energy": "O 95%", "motion": "stretches W–O"}, {"frequency_cm-1": 788, "symmetry": "Bu (⊥ b)", "relative_intensity": 68, "raman_active": false, "kinetic_energy": "O 95%", "motion": "stretches W–O"}, {"frequency_cm-1": 792, "symmetry": "Au (∥ b)", "relative_intensity": 10, "raman_active": false, "kinetic_energy": "O 96%", "motion": "stretches W–O"}, {"frequency_cm-1": 797, "symmetry": "Ag", "relative_intensity": null, "raman_active": true, "kinetic_energy": "O 96%", "motion": "stretches W–O"}, {"frequency_cm-1": 812, "symmetry": "Ag", "relative_intensity": null, "raman_active": true, "kinetic_energy": "O 93%", "motion": "stretches W–O"}, {"frequency_cm-1": 863, "symmetry": "Bu (⊥ b)", "relative_intensity": 0, "raman_active": false, "kinetic_energy": "O 91%", "motion": "stretches W–O"}, {"frequency_cm-1": 867, "symmetry": "Bg", "relative_intensity": null, "raman_active": true, "kinetic_energy": "O 90%", "motion": "stretches W–O"}, {"frequency_cm-1": 988, "symmetry": "Au (∥ b)", "relative_intensity": 0, "raman_active": false, "kinetic_energy": "O 100%", "motion": "stretches W–O"}, {"frequency_cm-1": 1009, "symmetry": "Bg", "relative_intensity": null, "raman_active": true, "kinetic_energy": "O 97%", "motion": "stretches W–O"}, {"frequency_cm-1": 1022, "symmetry": "Au (∥ b)", "relative_intensity": 0, "raman_active": false, "kinetic_energy": "O 96%", "motion": "stretches W–O"}, {"frequency_cm-1": 1042, "symmetry": "Bu (⊥ b)", "relative_intensity": 0, "raman_active": false, "kinetic_energy": "O 99%", "motion": "stretches W–O"}, {"frequency_cm-1": 1044, "symmetry": "Ag", "relative_intensity": null, "raman_active": true, "kinetic_energy": "O 98%", "motion": "stretches W–O"}, {"frequency_cm-1": 1047, "symmetry": "Bu (⊥ b)", "relative_intensity": 0, "raman_active": false, "kinetic_energy": "O 98%", "motion": "stretches W–O"}, {"frequency_cm-1": 1075, "symmetry": "Bg", "relative_intensity": null, "raman_active": true, "kinetic_energy": "O 99%", "motion": "stretches W–O"}]}, "ground_state": {"method": "r²SCAN", "program": "dft", "energy_above_hull_meV_per_atom": 0, "magnetic_order": "none"}, "notes_on_the_results": {"notes": ["The second strongest line, at 94 cm⁻¹, is 97% as strong as the strongest, so a small error could make them change places.", "The Born charges, as means over directions and each element's atoms, are 8.59 for W and −2.86 for O."]}, "run_times": {"this_property": ["r²SCAN DFPT Γ-point phonons, permittivity and Born charges with their ground state (32 atoms, 36 k-points, 36-point k-mesh for the density and further k-points of its own for the field's response): 10 s on one H100 GPU.", "r²SCAN DFPT Γ-point phonons with their ground state (32 atoms, 128 k-points): 2.9 min on 16 vCPUs (AMD EPYC).", "Together these used 46 vCPU-minutes and 10 s of an H100."]}}